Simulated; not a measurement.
{"step": "SiHCl3* → SiHCl2* + Cl*", "covered_by": "Si*, 12 in the cell, or 8.8 a nm²", "face": "C54-TiSi₂(111)", "about": "Part of a network of reactions for the thermal atomic layer deposition of TiSi2 on itself. The slab was cut from the crystal at rev-vdW-DF2's lattice (a = 4.805, b = 8.267, c = 8.541 Å), and is 6.9 Å thick, with its lowest 42% of atoms held and Si outermost. In rev-vdW-DF2 it had the lowest surface energy of 26 endings of 9 low-index faces that aren't polar, each in its smallest cell, at chemical potentials midway between those of the film's equilibria with its two neighbouring solids. In rev-vdW-DF2's tests of this slab with Cl, CO and an adatom, a finer k-mesh than the energies' moved an energy of adsorption by up to 0.01 eV (1.1%), a wider cell (where the site was the same) by 0.006 eV (0.5%), and more held layers by 0.04 eV (3.5%), where the percentages are of those energies' mean size. The film is taken to be this form of the crystal, though it may grow in another, or be amorphous.", "method": "Plane-wave PAW DFT in our DFT code. rev-vdW-DF2 made the structures and vibrations, from starts that learned potentials proposed, and r²SCAN+rVV10, optB88-vdW and RPBE are single points on those structures. optB88-vdW is close kin to rev-vdW-DF2, so their agreement shows little. RPBE has no dispersion, so it binds large fragments too weakly, to the slab and to each other. A star marks what is adsorbed. Energies are electronic, with no zero-point energy unless they say so. PET-MAD ran with D3 dispersion. The slab is Ti24Si48, with its lowest 30 atoms held, in a cell of 1.36 nm² by 25 Å, with a dipole correction. Its k-mesh is 2×2 shifted for structures and 3×3 for energies, which are extrapolated from a Gaussian smearing of 0.2 eV. Each energy had a search for lower electronic states. rev-vdW-DF2's also tested for a magnet, and the other methods have spin only where it found one. In a bond or a structure the slab's atoms are marked (s) and the layer's (l), and z is from the slab's highest atom under the layer alone. Atoms count as bonded within 1.22 times the sum of their covalent radii plus 0.1 Å, and hollows of different stacking aren't told apart. Wavenumbers are with the slab held still, so by the reduced mass the stretch of a bond to one of its atoms is too low, by up to about half where that atom is much the lighter. The layer is held still too, so the stretch of a heavy atom's bond to one of its light atoms can be several times too low. The layer serves as the surface. Its atoms stay near their places in the lowest arrangement found in which all touch the slab, and none of the slab's moves by over about 1.8 Å. Each energy is taken against that layer alone. Whatever the equation names is added to the whole layer. Whether such a layer would form, or last at a process's temperature, isn't tested here. Each reactant and product is at its lowest found, in a cell of its own with the whole layer. But SiHCl3* was sought by landing the free molecule, so a lower form may lie behind a barrier. A path may pass through such a form, and the values still count from the given one.", "the_layer_alone_in_rev-vdW-DF2": {"copies_by_their_bonds": {"Si to 4 Si and 2 Ti": 6, "Si to 2 Si and 1 Ti": 6}, "contacts_of_bonding_length_between_copies": {"Si–Si": 12}, "it_rebuilds_the_face": "It moves atoms of the slab by up to about 1.2 Å."}, "search": "The learned potential PET-MAD began 18 scans and 40 guesses with the bonds half made, and refined the lowest. DFT tried 3 of its lowest paths, and a lower one may exist. Moves between sites are taken to be faster than the step.", "known_errors": ["Against 15 barriers of small molecules on Ru, Rh, Ir and NiAl, derived from measurements (three are those of functionals that match molecular beams, one of them RPBE), the mean absolute error was 0.41 eV (46% of the mean size) in rev-vdW-DF2, 0.50 (55%) in r²SCAN+rVV10, 0.35 (39%) in optB88-vdW and 0.16 (18%) in RPBE. On average rev-vdW-DF2 put the 7 from the gas 0.56 eV (77%) too low, the 5 splittings on the surface 0.29 eV (31%) too low and the 3 recombinations 0.28 eV (22%) too high. In rev-vdW-DF2, 29 differences between them of over 0.2 eV (0.87 on average) were 58% off, and 86% had the right sign. So rev-vdW-DF2 missed our pass mark (0.2 eV and 25%, with differences under 50% off and 85% right in sign). RPBE met it. Trends between faces are barely tested. No measured case had a halogen, a precursor or a large ligand, or was on Mo or a silicide.", "That check is of clean faces. Among spectators only two values were checked, water's binding among O on Ru and CO's barrier to burning among O on Rh (with 0.44 of a layer, against the measured 0.5), and the mean absolute error was 0.18 eV (20% of the mean size) in rev-vdW-DF2, 0.33 (37%) in r²SCAN+rVV10, 0.18 (21%) in optB88-vdW and 0.27 (30%) in RPBE. These are too few for a pass.", "A lower arrangement may exist. A fragment that is no step's reactant has seldom had such a start.", "Of 161 random states and tops on covered faces, a search twice as long from another seed found one lower by over 0.1 eV for 29 (18%), by 1.12 eV at most, and only a higher one for 25. It found one for 1 of the 2 that had none.", "In 14 random cases with no spin in the narrower cells, VASP's r²SCAN+rVV10 gave the saddles' heights over their two ends within 0.008 eV of this program's on average (1.0% of their mean size), and 0.04 eV at worst."], "outcome": "The top is a saddle that was converged on DFT's forces, with a negative curvature along its mode. DFT relaxations from its two sides gave the structures before and after it. Those could stop at 0.05 eV/Å, so either may be a shelf and no true minimum.", "top_above_the_reactants_eV": {"covered": {"rev-vdW-DF2": 0.83, "r²SCAN+rVV10": 0.9, "optB88-vdW": 0.92, "RPBE": 1.14, "range": "0.31 eV, 33% of their mean size (0.09 eV without RPBE)"}, "clean": {"r²SCAN+rVV10": 0.72, "optB88-vdW": 0.71, "RPBE": 0.99}}, "top_above_the_free_molecule_eV": {"covered": {"rev-vdW-DF2": 0.44, "r²SCAN+rVV10": 0.53, "optB88-vdW": 0.43, "RPBE": 1.38, "range": "0.95 eV, 137% of their mean size (0.10 eV without RPBE)", "signs": "agree"}, "clean": {"r²SCAN+rVV10": 0.35, "RPBE": 1.21}}, "top_above_the_products_eV": {"covered": {"rev-vdW-DF2": 1.3, "r²SCAN+rVV10": 1.47, "optB88-vdW": 1.35, "RPBE": 1.52, "range": "0.22 eV, 16% of their mean size (0.17 eV without RPBE)"}, "clean": {"r²SCAN+rVV10": 1.15, "optB88-vdW": 1.12, "RPBE": 1.12}}, "reaction_energy_eV": {"covered": {"rev-vdW-DF2": -0.48, "r²SCAN+rVV10": -0.57, "optB88-vdW": -0.43, "RPBE": -0.38, "range": "0.19 eV, 41% of their mean size (0.14 eV without RPBE)", "signs": "agree"}, "clean": {"rev-vdW-DF2": -0.53, "r²SCAN+rVV10": -0.43, "optB88-vdW": -0.42, "RPBE": -0.12}}, "rise_of_the_top_from_the_clean_face_eV": {"r²SCAN+rVV10": 0.18, "RPBE": 0.18, "signs": "agree"}, "rates": {"about": "By transition-state theory, at kT/h over the highest in free energy of the top and the two sides, with no tunnelling, diffusion or count of equivalent paths. Where two fragments meet, a constant is per site, and is to be multiplied by both coverages. The adsorbate's atoms vibrate harmonically on a rigid slab, with imaginary modes and those under 50 cm⁻¹ raised to that, which understates the entropy of what is loosely bound. They leave out the layer's own vibrations and the entropy of its arrangements.", "°C": [200, 300, 400], "forward": {"rev-vdW-DF2_zero_point_change_to_the_top_eV": -0.04, "rev-vdW-DF2_prefactor_over_the_top_at_300_°C_per_s": "1.1e+12", "log10_rate_constant_per_s": {"rev-vdW-DF2": [3.6, 5.1, 6.2], "r²SCAN+rVV10": [2.8, 4.4, 5.6], "optB88-vdW": [2.7, 4.3, 5.5], "RPBE": [0.2, 2.3, 3.8], "range": [3.4, 2.8, 2.4], "range_without_RPBE": [0.9, 0.8, 0.7]}}, "backward": {"rev-vdW-DF2_zero_point_change_to_the_top_eV": -0.03, "rev-vdW-DF2_prefactor_over_the_top_at_300_°C_per_s": "2.0e+12", "log10_rate_constant_per_s": {"rev-vdW-DF2": [-1.3, 1.1, 2.8], "r²SCAN+rVV10": [-3.1, -0.4, 1.5], "optB88-vdW": [-1.8, 0.7, 2.4], "RPBE": [-3.7, -0.9, 1.1], "range": [2.4, 2.0, 1.7], "range_without_RPBE": [1.8, 1.5, 1.3]}}, "from_the_gas": {"about": "Of an ideal gas that is trapped at every collision, and then either leaves or takes this step, on 15 sites a nm².", "collisions_per_site_and_s_at_10_Pa": [6900.0, 6300.0, 5800.0], "log10_chance_per_collision": {"rev-vdW-DF2": [-8.8, -7.8, -7.1], "r²SCAN+rVV10": [-9.7, -8.6, -7.7], "optB88-vdW": [-8.7, -7.7, -7.0], "RPBE": [-18.8, -16.1, -14.1], "range": [10.1, 8.4, 7.1], "range_without_RPBE": [1.0, 0.9, 0.7]}}}, "in_rev-vdW-DF2": {"apart": {"SiHCl3*": "no bond to the slab", "Cl*": "Cl to 1 Si", "SiHCl2*": "Si to 1 Si"}, "along_the_path": {"before": {"eV_against_the_top_on_the_structures_mesh": -0.81, "parting_Si2–Cl5_Å": 2.04, "bonded": "no bond to the slab"}, "top": {"eV_against_the_top_on_the_structures_mesh": 0.0, "parting_Si2–Cl5_Å": 2.34, "bonded": "Si to 1 Si; Cl to 1 Si"}, "after": {"eV_against_the_top_on_the_structures_mesh": -1.3, "parting_Si2–Cl5_Å": 4.94, "bonded": "Si to 1 Si; Cl to 1 Si"}}, "at_the_top": {"bonds_to_the_slab_Å": {"Si2–Si(l)": [2.65], "Cl5–Si(l)": [2.54]}, "own_bonds_Å": {"Cl1–Si2": 2.05, "Si2–H3": 1.5, "Si2–Cl4": 2.07, "Si2–Cl5": 2.34}, "bader_charge_e": -0.26, "bader_charges_e": {"Cl1": -0.73, "Si2": 2.44, "H3": -0.61, "Cl4": -0.72, "Cl5": -0.63}, "work_function_eV": {"the_layer_alone": 5.03, "with_it": 5.18}, "wavenumbers_cm-1": "159i 37 43 55 82 102 142 176 194 225 440 512 589 908 1989", "structure_Å": "Cl1 0.00 0.00 4.00; Si2 0.96 1.43 2.88; H3 0.36 1.63 1.53; Cl4 2.62 2.13 3.89; Cl5 -0.34 3.31 3.42; Si(l) 2.33 0.02 1.11; Si(l) -0.84 3.92 1.00"}}, "notes": ["SiHCl3* is taken as it lands from the gas, with no full bond from its Si to the slab. A form with one may be much lower, and may be the one in which it lands on another face.", "The two faces' tops are bound in unlike ways, so their difference includes a change of path.", "In RPBE the reactant lies above the free molecule at this structure, so barriers and rates from that state mean little there."], "doubts": ["Some of these results are doubtful; see the notes after them."], "notes_on_the_results": {"doubts": ["SiHCl3* on the clean face has a pose 0.34 eV lower in rev-vdW-DF2 that counts as broken, though its Si–H distance is only 2.05 Å, so its energy depends on where a bond is taken to end.", "In rev-vdW-DF2 3 of 5 starts of SiHCl3* on the clean face didn't stay as they were. The lowest of those became SiCl3* + H*, 0.34 eV below the given state, which may be short-lived."]}, "run_times": ["a search for a fragment's layers with the learned potential PET-MAD (102 atoms): 2,171 s on 16 vCPUs (AMD EPYC).", "anneals by molecular dynamics, and relaxations with a learned potential, and not DFT (84 atoms): 143 s on one shared H100.", "relaxations with a learned potential, and not DFT (84 atoms): 1 s on one shared H100.", "rev-vdW-DF2 relaxation of a slab in our DFT code, 2 runs (84 atoms): 62 to 68 s each on 16 vCPUs (AMD EPYC).", "rev-vdW-DF2 single point on a slab in our DFT code, with a search for lower electronic states, 4 runs (84 to 89 atoms): 19 to 446 s each on 16 vCPUs (AMD EPYC).", "a search for a fragment's poses with the learned potential PET-MAD (89 atoms): 409 s on 16 vCPUs (AMD EPYC).", "a search for a step's saddles with the learned potential PET-MAD (89 atoms): 1,802 s on 16 vCPUs (AMD EPYC).", "rev-vdW-DF2 search for a saddle and its ends in our DFT code, with the learned potential PET-MAD choosing the steps (89 atoms): 1,500 s on 16 vCPUs (Intel Xeon).", "r²SCAN+rVV10 single point on a slab in our DFT code, with a search for lower electronic states, 2 runs (84 to 89 atoms): 118 to 125 s each on 16 vCPUs (AMD EPYC).", "optB88-vdW single point on a slab in our DFT code, with a search for lower electronic states, 2 runs (84 to 89 atoms): 40 to 71 s each on 16 vCPUs (AMD EPYC, Intel Xeon).", "RPBE single point on a slab in our DFT code, with a search for lower electronic states, 2 runs (84 to 89 atoms): 29 to 77 s each on 16 vCPUs (AMD EPYC, Intel Xeon).", "rev-vdW-DF2 force constants of an adsorbate by finite differences in our DFT code (89 atoms): 798 s on 16 vCPUs (Intel Xeon)."]}